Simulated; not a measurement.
{"formula": "SiO2", "space_group": "C222_1", "property": "piezoelectric response", "method": {"name": "r²SCAN, from the Berry phases and stresses of strained cells, the Born charges and the vibrations at Γ, at 0 K", "program": "dft", "known_error": "In our tests of r²SCAN on three crystals like wurtzite, d₃₃ was 2 to 20% from the measured one, and a soft crystal's coefficients, or those whose electrons' and atoms' parts largely cancel, can be much further off."}, "notes": ["The coefficients are the independent ones of one domain, in Voigt's notation, with x along a and y in the plane of a and b. e is for a held strain, and d for a free crystal.", "The remaining notes are on the crystal's structure and ground state.", "The gap in r²SCAN is typically 20 to 30% too narrow, by our tests."], "caution": "The crystal's structure or ground state is in some doubt; see the notes after the results.", "values": {"largest_longitudinal_e_C_per_m2": 0.04, "largest_longitudinal_d_pC_per_N": 0.7, "largest_shear_d_pC_per_N": 4.8, "size_of_hydrostatic_d_pC_per_N": 0.0, "largest_longitudinal_g_mV_m_per_N": 19.9, "largest_thickness_coupling_k2_percent": 0.1, "largest_shear_thickness_coupling_k2_percent": 0.5, "largest_clamped_film_e31f_C_per_m2": 0.13, "largest_harvesting_figure_GPa": 0.5, "e_C_per_m2": {"e14": -0.01, "e25": -0.13, "e36": 0.02}, "d_pC_per_N": {"d14": -0.3, "d25": -4.8, "d36": 1.6}, "elastic_constants_GPa": {"C11": 65.4, "C12": -7.2, "C13": -28.2, "C22": 79.3, "C23": 27.1, "C33": 68.8, "C44": 34.7, "C55": 26.1, "C66": 15.4}}, "structure": {"cell": {"a": 4.933, "b": 8.82, "c": 8.209}, "sites": [["Si", "8c", 0.0906, 0.1639, 0.4372], ["O", "4a", 0.809, 0, 0], ["O", "4b", 0, 0.1542, 0.25], ["O", "8c", 0.161, 0.2181, 0.9515]], "relaxed_in": "r²SCAN", "starting_structure": "a calculated one from the Materials Project"}, "ground_state": {"method": "r²SCAN", "program": "dft", "energy_above_hull_meV_per_atom": 9, "magnetic_order": "none"}, "notes_on_the_results": {"notes": ["The longitudinal e is largest in size along (x, y, z) = (0.58, 0.58, 0.58), at −0.04 C/m². Of that, +0.09 comes from the electrons with the atoms held, and −0.13 from the atoms' shifts, to which the vibration at 1083 cm⁻¹ (76% O and 24% Si, by kinetic energy) gives −0.11.", "A plate's most nearly longitudinal thickness vibration has a coupling k² of up to 0.1%, with the plate's normal along (x, y, z) = (0.75, 0.52, 0.41). Along it, the static permittivity with the cell held is 3.8, and the stiffness against stretching is 49 GPa. A shear thickness vibration's k² is up to 0.5%, with the normal along (x, y, z) = (0.73, 0.68, 0.00). Its motion is along (x, y, z) = (0.00, 0.00, 1.00), with an e of 0.07 C/m² in size and a stiffness at zero field of 30.1 GPa. The static permittivity along that normal is 3.8.", "In a film that its substrate holds in the plane, the transverse coefficient e₃₁,f, which is the charge on its faces for a stretch in the plane, is up to 0.13 C/m² in size, with the film's normal along b. With that normal, e₃₁,f is −0.13 C/m² for a stretch along (x, y, z) = (0.71, 0.00, 0.71), against +0.13 for one across that. Of the −0.13, +0.12 comes from the electrons with the atoms held, and −0.25 from the atoms' shifts, to which the vibration at 1083 cm⁻¹ (76% O and 24% Si, by kinetic energy) gives −0.29. The harvesting figure e₃₁,f²/ε is up to 0.5 GPa, with the normal along b, where the film's relative permittivity is 3.9.", "In size, the largest longitudinal d is 0.7 pC/N, along (x, y, z) = (0.58, 0.58, 0.58). The largest voltage coefficient g of a plate with electrodes on its faces, which is d over the free crystal's permittivity, both along its normal, is 19.9 mV m/N, along (x, y, z) = (0.58, 0.58, 0.58). The largest shear coefficient of any cut is 4.8 pC/N in size, with the field along b, and the shear in the plane normal to the field. The crystal isn't polar, so an equal pressure on all sides gives no polarisation.", "The remaining notes are on the crystal's structure and ground state.", "The crystal's relaxation began in space group P2_1 with 12 atoms in the primitive cell, and ended within 0.03 Å of the higher symmetry of space group C222_1.", "The crystal lies 9 meV per atom above another structure of this formula, a measured one (COD 9005017) in space group P3_221."]}, "run_times": {"this_property": ["r²SCAN DFPT Γ-point phonons, permittivity and Born charges with their ground state (12 atoms, 48 k-points, further k-points of its own for the field's response): 19 s on 16 vCPUs (AMD EPYC).", "r²SCAN single point with Berry-phase polarisation, 9 runs (12 atoms, 75 k-points): 19 to 43 s each on 4 vCPUs (AMD EPYC), summing to 4.6 min.", "Together these used 24 vCPU-minutes."]}}